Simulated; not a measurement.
{"title": "The residual resistivity of amorphous Al8Mo3", "composition, at.%": {"Al": 72.7, "Mo": 27.3}, "the perfect crystal": "Al8Mo3 (space group C2/m), C2/m (12)", "series": ["The residual resistivity of amorphous Mo–Al", "The residual resistivity of Al8Mo3 (space group C2/m) as it loses its order", "The residual resistivity of amorphous aluminides"], "method": "The Kubo–Greenwood formula, summed by our own script on the levels and velocities of plane-wave PAW DFT in VASP 6.6.1, in r²SCAN, PBEsol and LDA, all on structures that PBEsol relaxed at 400 eV on 2×2×2 k-points. Each method has one self-consistent run on each cell, on 8 other inequivalent k-points, at 400 eV, with a Gaussian smearing of 0.1 eV and the PBE PAW datasets Al and Mo. The runs have no spin, and no moments were tried. A periodic cell conducts perfectly by itself, so each one's conductivity, as a mean over directions, was summed with an added scattering rate η of 0.1 to 0.5 eV (a Lorentzian's half width), and fitted to 1/(ρ + aη) + cη. The result is the cells' mean ρ, and the extrapolation is our own. The atoms are at rest, so it leaves out phonons, as well as grain boundaries, surfaces, spin–orbit coupling and localisation beyond the cell.", "structures found by": "Three glasses of 143 atoms in a cube were quenched on the learned potential PET-MAD-XS, which has no spin, with every mass set to 40 u. Each random packing was held at 4200 K for 4 ps, cooled to 1260 K at a fixed volume, in 20 ps, and then further at zero pressure. The learned potential PET-MAD relaxed its atoms, and PBEsol then relaxed those and its volume. That is a far faster quench than any real one, and a deposited film may be less dense, differently ordered, partly crystalline or of several phases.", "our tests": "We haven't tested the size of the glass's cell, or the speed of its quench.", "lab check": "This method missed its lab check on glasses. r²SCAN (or PBEsol, for one with moments) was off by a factor of 1.5 on average, where our limit for passing is 1.35, against the measured resistivities of 14 amorphous alloys of transition metals with Si, Al or N. It was too low for 12 of them, and sevenfold too low for the richest in Si. It also put two of Ti with Si in the wrong order, among three pairs that differ only in composition. All were of two elements, only one had N, and none had Cu, Ru, Rh, Ir, B, C, O or two transition metals.", "results": {"r²SCAN": {"the residual resistivity, in µΩ·cm": 292, "the same from each cell alone, µΩ·cm": [317, 291, 270], "the same from η of 0.2 to 0.6 eV, µΩ·cm": 285, "states at the Fermi level, per eV and atom": 0.41, "the perfect crystal's states there": 0.04, "energy over the perfect crystal, eV per atom": 0.308}, "PBEsol": {"the residual resistivity, in µΩ·cm": 274, "the same from each cell alone, µΩ·cm": [295, 271, 256], "the same from η of 0.2 to 0.6 eV, µΩ·cm": 267, "states at the Fermi level, per eV and atom": 0.45, "the perfect crystal's states there": 0.046, "energy over the perfect crystal, eV per atom": 0.273}, "LDA": {"the residual resistivity, in µΩ·cm": 272, "the same from each cell alone, µΩ·cm": [292, 270, 255], "the same from η of 0.2 to 0.6 eV, µΩ·cm": 265, "states at the Fermi level, per eV and atom": 0.45, "the perfect crystal's states there": 0.046, "energy over the perfect crystal, eV per atom": 0.276}}, "the methods' range, as % of their mean": 7, "each element's rough share of the states at the Fermi level within the atoms' spheres, in r²SCAN, %": {"Al": 14, "Mo": 86}, "the relaxed cells, in PBEsol": {"density, g/cm³": 4.79, "the perfect crystal's density, g/cm³": 5.13, "swelling over the perfect crystal with as many atoms, % by volume (unsure by 0.5 points or more)": 7.1, "shortest and typical distance from an atom of the first element to the nearest of the second, Å": {"Mo–Mo": [2.38, 2.74], "Mo–Al": [2.45, 2.59], "Al–Al": [2.45, 2.62]}}, "the first cell": {"vectors, Å": [[13.146, 0.0, 0.0], [0.0, 13.146, 0.0], [0.0, 0.0, 13.146]], "atoms, Å": [["Al", 12.06, 0.88, 0.42], ["Al", 4.39, 11.81, 8.28], ["Al", 3.02, 11.72, 3.74], ["Al", 3.03, 9.02, 3.51], ["Al", 2.32, 8.39, 0.95], ["Al", 12.91, 1.03, 5.45], ["Al", 5.79, 6.81, 11.97], ["Al", 3.22, 9.54, 9.25], ["Al", 3.78, 1.15, 8.56], ["Al", 12.19, 0.09, 10.99], ["Al", 4.7, 2.73, 6.5], ["Al", 0.56, 3.14, 0.49], ["Al", 7.33, 1.31, 12.52], ["Al", 10.19, 7.92, 12.72], ["Al", 12.13, 5.12, 12.82], ["Al", 11.02, 4.85, 10.49], ["Al", 5.52, 4.08, 11.92], ["Al", 0.63, 6.08, 9.55], ["Al", 11.74, 9.9, 11.11], ["Al", 11.28, 11.92, 2.16], ["Al", 7.21, 1.72, 5.04], ["Al", 12.87, 7.49, 0.61], ["Al", 0.02, 4.4, 6.51], ["Al", 2.79, 12.54, 10.41], ["Al", 1.31, 1.58, 9.73], ["Al", 9.76, 10.69, 7.0], ["Al", 8.01, 12.19, 11.18], ["Al", 2.98, 3.76, 8.71], ["Al", 12.44, 0.82, 8.16], ["Al", 3.79, 6.18, 0.3], ["Al", 2.37, 1.26, 4.24], ["Al", 1.31, 1.04, 12.35], ["Al", 7.02, 3.99, 3.44], ["Al", 11.52, 9.15, 3.41], ["Al", 3.72, 0.05, 12.68], ["Al", 8.41, 10.6, 3.97], ["Al", 10.23, 1.03, 5.38], ["Al", 4.74, 4.84, 4.63], ["Al", 8.26, 10.04, 12.42], ["Al", 9.9, 3.44, 12.51], ["Al", 4.78, 2.14, 3.43], ["Al", 2.99, 3.89, 13.08], ["Al", 9.52, 7.66, 2.29], ["Al", 6.97, 7.08, 7.77], ["Al", 9.51, 4.22, 8.45], ["Al", 4.6, 8.06, 6.84], ["Al", 11.72, 6.0, 2.65], ["Al", 8.25, 5.73, 11.88], ["Al", 11.44, 11.6, 4.76], ["Al", 4.69, 13.08, 1.93], ["Al", 7.39, 11.73, 8.48], ["Al", 6.86, 10.05, 1.6], ["Al", 5.12, 7.5, 4.28], ["Al", 8.2, 12.53, 5.95], ["Al", 3.2, 6.43, 2.88], ["Al", 7.84, 1.16, 9.67], ["Al", 11.91, 9.83, 0.65], ["Al", 11.45, 3.84, 4.41], ["Al", 9.4, 6.15, 6.66], ["Al", 5.32, 10.8, 10.56], ["Al", 1.07, 5.5, 1.57], ["Al", 7.04, 3.64, 7.49], ["Al", 4.99, 2.12, 0.43], ["Al", 7.11, 6.1, 5.24], ["Al", 0.52, 7.12, 6.93], ["Al", 10.16, 12.63, 9.15], ["Al", 9.85, 7.13, 9.93], ["Al", 9.38, 5.33, 1.21], ["Al", 9.06, 3.71, 5.72], ["Al", 0.76, 10.36, 2.46], ["Al", 12.72, 3.58, 8.96], ["Al", 4.97, 7.45, 9.42], ["Al", 2.8, 6.37, 8.08], ["Al", 12.25, 11.44, 7.53], ["Al", 6.84, 6.16, 2.07], ["Al", 5.43, 10.12, 3.95], ["Al", 9.48, 8.21, 5.11], ["Al", 1.15, 9.04, 5.24], ["Al", 9.37, 10.16, 9.79], ["Al", 1.17, 9.9, 7.63], ["Al", 2.06, 12.34, 1.26], ["Al", 5.57, 9.33, 12.59], ["Al", 1.0, 8.93, 11.47], ["Al", 11.37, 1.21, 3.01], ["Al", 11.79, 8.65, 8.75], ["Al", 7.43, 8.34, 10.25], ["Al", 3.71, 13.11, 6.11], ["Al", 0.4, 2.54, 2.9], ["Al", 0.87, 5.42, 4.28], ["Al", 10.48, 11.73, 12.64], ["Al", 8.95, 1.61, 7.5], ["Al", 11.59, 6.59, 5.23], ["Al", 2.71, 3.8, 3.27], ["Al", 9.5, 1.46, 1.11], ["Al", 7.24, 9.19, 6.08], ["Al", 0.59, 11.28, 9.9], ["Al", 5.81, 11.47, 6.21], ["Al", 8.21, 12.34, 1.04], ["Al", 7.29, 3.7, 0.67], ["Al", 6.55, 12.55, 3.68], ["Al", 1.67, 2.09, 6.94], ["Al", 6.49, 5.33, 9.68], ["Al", 1.08, 11.76, 5.5], ["Al", 5.44, 0.36, 10.6], ["Mo", 0.63, 7.74, 3.08], ["Mo", 5.96, 11.96, 12.88], ["Mo", 1.26, 3.89, 11.02], ["Mo", 6.99, 1.54, 2.14], ["Mo", 9.76, 0.93, 11.7], ["Mo", 1.65, 12.68, 7.94], ["Mo", 12.3, 2.67, 11.56], ["Mo", 5.91, 9.6, 8.32], ["Mo", 2.64, 1.81, 1.52], ["Mo", 7.39, 8.3, 3.5], ["Mo", 4.89, 4.32, 1.89], ["Mo", 12.14, 7.27, 11.2], ["Mo", 3.73, 5.49, 10.6], ["Mo", 9.11, 13.01, 3.45], ["Mo", 4.16, 10.53, 1.46], ["Mo", 7.98, 3.45, 10.72], ["Mo", 4.99, 8.1, 1.63], ["Mo", 9.15, 8.41, 7.9], ["Mo", 11.3, 3.55, 1.67], ["Mo", 3.55, 2.23, 11.08], ["Mo", 0.38, 11.45, 12.5], ["Mo", 0.41, 12.95, 3.16], ["Mo", 2.96, 10.57, 12.4], ["Mo", 10.51, 2.06, 9.66], ["Mo", 6.29, 0.82, 7.47], ["Mo", 9.34, 5.56, 3.86], ["Mo", 2.62, 4.41, 6.01], ["Mo", 3.36, 10.34, 6.14], ["Mo", 7.74, 7.77, 0.25], ["Mo", 3.41, 7.96, 11.55], ["Mo", 11.28, 2.72, 6.9], ["Mo", 9.54, 10.09, 1.62], ["Mo", 5.62, 2.88, 9.54], ["Mo", 5.04, 5.3, 7.38], ["Mo", 11.55, 6.04, 8.08], ["Mo", 1.43, 6.22, 12.17], ["Mo", 11.83, 9.15, 6.16], ["Mo", 9.17, 2.62, 3.35], ["Mo", 2.81, 6.88, 5.46]]}, "run_times": ["melting and quenching, on the learned potential PET-MAD-XS, 3 runs (143 atoms): 2,321 to 2,400 s each on 4 vCPUs (AMD EPYC).", "relaxations with the learned potential PET-MAD, and not DFT, 4 runs (143 to 198 atoms): 48 to 79 s each on 4 vCPUs (AMD EPYC).", "PBEsol relaxation, in VASP, 5 runs (143 to 198 atoms): 333 to 1,299 s each on 32 vCPUs (AMD EPYC, Intel Xeon).", "r²SCAN single point with optical matrix elements, in VASP, 6 runs (143 to 198 atoms): 509 to 1,552 s each on 32 vCPUs (AMD EPYC, Intel Xeon).", "PBEsol single point with optical matrix elements, in VASP, 6 runs (143 to 198 atoms): 392 to 858 s each on 32 vCPUs (AMD EPYC, Intel Xeon).", "LDA single point with optical matrix elements, in VASP, 6 runs (143 to 198 atoms): 366 to 1,240 s each on 32 vCPUs (AMD EPYC)."]}